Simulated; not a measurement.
{"formula": "Hf4CoC2", "space_group": "Cmcm", "property": "Bader charges", "method": {"name": "r²SCAN, with Bader's analysis of the density", "program": "our DFT code", "known_error": "In our tests on over 100 crystals, our DFT code's and VASP's mean charges of an element differed by 0.01 e in the median, and by about 0.3 e at most, in perchlorates, where our DFT code's match a calculation with all the electrons."}, "notes": ["Sites are numbered by element in the order of the structure's list, and are given only where an element's atoms differ by 0.05 e or more.", "A Bader charge is not an oxidation state: in a salt it's usually smaller, and in an alloy it also counts how the atoms share the space.", "Our own script averages the atoms' charges, and gives any maximum of the density on a bond between two like atoms of a non-metal or metalloid to those atoms.", "Electrons between the atoms, as in an electride, count as an atom's unless the density has a maximum there.", "The values leave out spin–orbit coupling.", "The remaining notes are on the crystal's structure and ground state.", "r²SCAN puts the magnetic metals Cr, Fe and Co too low in energy beside many of their compounds, so one that has been made can seem unstable, most of all where that element is among its competing phases.", "r²SCAN can give a metal moments that are too large, or that the real one lacks, and can choose the wrong order."], "values": {"mean_charges_e": {"Hf": 1.6, "Co": -2.03, "C": -2.18}, "charges_of_unlike_sites_e": {"Hf1": 1.84, "Hf2": 1.3, "Hf3": 1.63}, "mean_basin_volumes_Å3": {"Hf": 13.8, "Co": 21.4, "C": 14.3}}, "structure": {"cell": {"a": 3.276, "b": 10.962, "c": 11.709}, "sites": [["Hf", "4a", 0, 0, 0], ["Hf", "4c", 0, 0.4389, 0.25], ["Hf", "8f", 0, 0.2705, 0.6116], ["Co", "4c", 0, 0.112, 0.25], ["C", "8f", 0, 0.3648, 0.0599]], "relaxed_in": "r²SCAN", "starting_structure": "a calculated one from the Alexandria database"}, "ground_state": {"method": "r²SCAN", "program": "our DFT code", "energy_above_hull_meV_per_atom": 79, "magnetic_order": "antiferromagnetic"}, "run_times": {"this_property": ["Our DFT code, r²SCAN single point with Bader charges (28 atoms, 240 k-points, spin-polarised): 4.5 min on 16 vCPUs (Intel Xeon)."]}}